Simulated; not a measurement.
{"formula": "Nb4VMo", "space_group": "P-3m1", "property": "orbital make-up of the electronic states", "method": {"name": "r²SCAN, with Löwdin's projections of the states", "program": "our DFT code", "known_error": "In our tests on 61 crystals, our DFT code and VASP agreed within 0.05 eV on a centre and 1 point on a share nine times in ten, but another choice of orbitals often changes a share by 10 to 60% of itself, and typically moves a centre by 0.1 eV, or by 0.3 for an early metal's d and 0.7 for a metal's p."}, "notes": ["Our DFT code projects the states on free atoms' orbitals, made orthogonal by Löwdin's method, and our own script averages over energy, so counts and shares are approximate.", "A shell's centre is the mean energy of the middle 80% of its filled states, over all its element's atoms, and its marks are the means around their 10% and 90% points. Its count includes its share of the bonds, so a formally empty shell has one too.", "Energies are from the Fermi level, and states are counted down to −17 eV. A shell may have gaps between its marks, so its centre is a mean and needn't be a level. Weight in a distant band can pull a mark far out, and the centre too.", "Densities of states are of both spins, and are converged to about 5%, except beside narrow peaks and in dips. Those at the Fermi level are averaged over about 0.1 eV, so beside a steep edge they take in its tail.", "The rest of the states lies in shells that aren't named, such as most elements' outer s, or in no orbital, as between the atoms. Most metals' empty p shells aren't projected on, so their neighbours' counts and shares take in part of that weight.", "The remaining notes are on the crystal's structure and ground state.", "r²SCAN can give a metal moments that are too large, or that the real one lacks, and can choose the wrong order."], "caution": "The crystal's structure or ground state is in some doubt; see the notes after the results.", "structure": {"cell": {"a": 4.534, "c": 5.695}, "sites": [["Nb", "2d", "1/3", "2/3", 0.1583], ["Nb", "2d", "1/3", "2/3", 0.6646], ["V", "1a", 0, 0, 0], ["Mo", "1b", 0, 0, 0.5]], "relaxed_in": "r²SCAN", "starting_structure": "a calculated one from the Alexandria database"}, "values": {"filled_shells": {"Nb 4d": {"electrons_per_atom": 4.3, "centre_eV": -1.85, "lower_mark_eV": -3.5, "upper_mark_eV": -0.4}, "V 3d": {"electrons_per_atom": 3.8, "centre_eV": -1.37, "lower_mark_eV": -3.0, "upper_mark_eV": -0.3}, "Mo 4d": {"electrons_per_atom": 5.3, "centre_eV": -1.92, "lower_mark_eV": -3.4, "upper_mark_eV": -0.5}}, "states_at_the_fermi_level_per_eV_per_atom": 1.06, "mean_states_per_eV_per_atom_in_ranges_from_the_fermi_level": {"−1.5 to 0 eV": 1.36, "−0.3 to 0 eV": 1.3, "0 to 0.3 eV": 0.97, "0 to 1.5 eV": 0.66}, "shares_at_the_fermi_level_percent": {"Nb 4d": 58, "V 3d": 18, "Mo 4d": 11, "the rest": 14}, "states_at_the_fermi_level_per_eV_per_atom_of_its_element": {"Nb 4d": 0.93, "V 3d": 1.14, "Mo 4d": 0.67}}, "ground_state": {"method": "r²SCAN", "program": "our DFT code", "energy_above_hull_meV_per_atom": 65, "magnetic_order": "ferromagnetic", "kind_of_order_is_decided_in_this_method": false}, "notes_on_the_results": {"notes": ["Within 1.5 eV of the Fermi level the density of states, per eV and atom and averaged over about 0.1 eV, is highest (1.52) at the lower end of that range. Within 1.5 eV of the Fermi level it is lowest (0.47) at +0.90 eV.", "The remaining notes are on the crystal's structure and ground state.", "The magnetic order is undecided, since the lowest states are too close to rank with confidence."]}, "run_times": {"this_property": ["Our DFT code, r²SCAN single point with density of states (6 atoms, 486 k-points, 3,468-point k-mesh for the density of states, spin-polarised): 33 s on 16 vCPUs (AMD EPYC)."]}}